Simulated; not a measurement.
{"formula": "C14H17FN2O2S", "space_group": "P2_1", "property": "relaxed structure and formation energy", "method": {"name": "r²SCAN+rVV10", "program": "dft", "known_error": "On molecular and organic crystals with hydrogen in our tests, none with a Hubbard U, it put 14 formation energies 0.1 eV per atom below their measured enthalpies, and made volumes 5% too small, on average. Its competing phases and elements may have used any of our builds. Put on one zero, their energies agreed within 0.13 meV per atom in nine of ten, but about one magnetic run in fifty ended in another state."}, "notes": ["The hull is built from a list of measured and predicted phases of these elements, in the same method. Most of those were relaxed by a learned potential and then loosely by DFT, which in a few left the potential's cell as it was.", "The formation energy leaves out zero-point energy, which matters with so much hydrogen.", "The cohesive energy is relative to free atoms, and not to free molecules.", "An organic compound can lie far above the hull and still keep, since its bonds change only over high barriers.", "The groups are judged by their atoms' distances, and leave out bonds to metals.", "A label such as C1 counts that element's sites, in the structure's order.", "The formation energy is relative to graphite, H₂ molecules, O₂ molecules, N₂ molecules, orthorhombic S₈ and F₂ molecules.", "Our list of phases has no other structure of this formula, so none was compared.", "In a crystal of molecules, the gap in r²SCAN+rVV10 was typically 35 to 45% narrower than by G₀W₀ in our tests."], "values": {"formation_energy_eV_per_atom": -0.185, "energy_above_hull_meV_per_atom": 244, "cohesive_energy_eV_per_atom": 4.7, "band_gap_eV": 3.41, "gap_is_direct": false, "least_direct_gap_eV": 3.48, "density_g_per_cm3": 1.46, "volume_Å3_per_atom": 9.09, "magnetic_order": "none", "covalent_groups_of_non_metals_per_formula_unit": {"C14H17FN2O2S": 1}, "dimensions_of_bonding": 0, "is_polar": true, "nearest_neighbours_Å": {"C–H": 1.08, "C–O": 1.22, "C–F": 1.35, "C–N": 1.37, "C–C": 1.38, "O–S": 1.49}, "neighbours": {"C1, C2 and C9": "1 H at 1.08 Å and 2 C at 1.39 to 1.40 Å (C–C–C 119 to 121°)", "C3": "3 C (1 at 1.48, 1 at 1.49 and 1 at 1.51 Å) and 1 N at 1.48 Å", "C4": "3 C (1 at 1.39, 1 at 1.41 and 1 at 1.48 Å)", "C5": "3 C (2 at 1.52 and 1 at 1.53 Å) and 1 S at 1.86 Å", "C6, C8 and C10": "3 H at 1.09 Å and 1 C at 1.52 to 1.53 Å", "C7": "2 H at 1.08 and 1.09 Å (117° apart), 1 N at 1.45 Å and 1 C at 1.49 Å (N–C–C 60°)", "C11": "1 O at 1.22 Å, 1 N at 1.37 Å and 1 C at 1.51 Å", "C12": "2 C at 1.38 and 1.41 Å and 1 N at 1.40 Å", "C13": "1 F at 1.35 Å and 2 C at 1.38 and 1.39 Å", "C14": "3 H at 1.09 Å and 1 N at 1.45 Å", "H1, H2, H3, H4, H5, H6, H7, H8, H9, H10, H11, H12, H13, H14, H15, H16 and H17": "1 C at 1.08 to 1.09 Å", "O1": "1 S at 1.49 Å", "O2": "1 C at 1.22 Å", "N1": "2 C at 1.45 and 1.48 Å (61° apart) and 1 S at 1.74 Å", "N2": "3 C (1 at 1.37, 1 at 1.40 and 1 at 1.45 Å)", "S": "1 O at 1.49 Å, 1 N at 1.74 Å and 1 C at 1.86 Å", "F": "1 C at 1.35 Å"}, "lowest_mixture_of_other_formulas": [{"formula": "C", "share_of_atoms": 0.345}, {"formula": "CH4", "space_group": "I-43m", "share_of_atoms": 0.169, "formation_energy_eV_per_atom": -0.258, "structure_is_from": "the Materials Project"}, {"formula": "H2O", "space_group": "R-3", "share_of_atoms": 0.162, "formation_energy_eV_per_atom": -1.067, "structure_is_from": "the Materials Project"}, {"formula": "NH4F", "space_group": "P-43m", "share_of_atoms": 0.162, "formation_energy_eV_per_atom": -0.962, "structure_is_from": "our own calculations"}, {"formula": "(NH4)2S", "space_group": "Fm-3m", "share_of_atoms": 0.112, "formation_energy_eV_per_atom": -0.377, "structure_is_from": "OQMD"}, {"formula": "(NH4)2S5", "space_group": "P2_1/c", "share_of_atoms": 0.051, "formation_energy_eV_per_atom": -0.3, "structure_is_from": "the Materials Project"}], "energy_above_that_mixture_meV_per_atom": 244}, "structure": {"cell": {"a": 5.817, "b": 10.77, "c": 10.978, "beta": 102.02}, "sites": [["C", "2a", 0.0269, 0, 0.1613], ["C", "2a", 0.0457, 0.4748, 0.9655], ["C", "2a", 0.0711, 0.8524, 0.8493], ["C", "2a", 0.0956, 0.9004, 0.9776], ["C", "2a", 0.1102, 0.6046, 0.4291], ["C", "2a", 0.1368, 0.0954, 0.5461], ["C", "2a", 0.154, 0.3279, 0.2408], ["C", "2a", 0.2036, 0.737, 0.4492], ["C", "2a", 0.2389, 0.9539, 0.2286], ["C", "2a", 0.2768, 0.5115, 0.5051], ["C", "2a", 0.2813, 0.7692, 0.8524], ["C", "2a", 0.305, 0.8493, 0.0463], ["C", "2a", 0.3774, 0.8785, 0.1711], ["C", "2a", 0.3882, 0.1916, 0.9846], ["H", "2a", 0.0829, 0.5553, 0.7913], ["H", "2a", 0.0828, 0.8026, 0.3929], ["H", "2a", 0.1308, 0.1246, 0.4501], ["H", "2a", 0.1683, 0.2456, 0.2988], ["H", "2a", 0.2093, 0.512, 0.0187], ["H", "2a", 0.2013, 0.0002, 0.5578], ["H", "2a", 0.2009, 0.4185, 0.4991], ["H", "2a", 0.2205, 0.7607, 0.5475], ["H", "2a", 0.261, 0.155, 0.6081], ["H", "2a", 0.2306, 0.246, 0.9492], ["H", "2a", 0.2985, 0.9747, 0.3264], ["H", "2a", 0.3138, 0.3591, 0.2138], ["H", "2a", 0.3119, 0.5411, 0.6024], ["H", "2a", 0.3758, 0.7459, 0.4251], ["H", "2a", 0.3634, 0.1363, 0.0639], ["H", "2a", 0.4429, 0.5082, 0.4738], ["H", "2a", 0.423, 0.1319, 0.9102], ["O", "2a", 0.3269, 0.5795, 0.2357], ["O", "2a", 0.3277, 0.71, 0.766], ["N", "2a", 0.0036, 0.923, 0.7316], ["N", "2a", 0.4112, 0.7719, 0.9718], ["S", "2a", 0.0846, 0.5763, 0.26], ["F", "2a", 0.4183, 0.3341, 0.7625]], "relaxed_in": "r²SCAN+rVV10", "before_relaxation": {"source": "a measured one from the Crystallography Open Database", "space_group": "P2_1", "cell": {"a": 5.883, "b": 11.064, "c": 11.101, "beta": 102.61}, "sites": [["C", "2a", 0.0239, 0, 0.1543], ["C", "2a", 0.0472, 0.4741, 0.9714], ["C", "2a", 0.0708, 0.8528, 0.8467], ["C", "2a", 0.0928, 0.9005, 0.9746], ["C", "2a", 0.1049, 0.602, 0.428], ["C", "2a", 0.1389, 0.0942, 0.5482], ["C", "2a", 0.1522, 0.3292, 0.2454], ["C", "2a", 0.199, 0.732, 0.4449], ["C", "2a", 0.2304, 0.9543, 0.2229], ["C", "2a", 0.2726, 0.5134, 0.506], ["C", "2a", 0.2789, 0.7718, 0.8525], ["C", "2a", 0.2983, 0.8508, 0.0444], ["C", "2a", 0.3692, 0.8799, 0.1683], ["C", "2a", 0.3952, 0.1952, 0.9822], ["H", "2a", 0.0688, 0.5487, 0.8077], ["H", "2a", 0.0926, 0.7856, 0.3926], ["H", "2a", 0.1366, 0.1201, 0.4654], ["H", "2a", 0.1641, 0.2549, 0.2927], ["H", "2a", 0.1855, 0.5055, 0.0178], ["H", "2a", 0.1928, 0.0121, 0.5586], ["H", "2a", 0.2032, 0.4345, 0.4999], ["H", "2a", 0.2151, 0.7559, 0.5295], ["H", "2a", 0.2416, 0.1452, 0.6055], ["H", "2a", 0.2577, 0.2433, 0.9553], ["H", "2a", 0.2769, 0.9735, 0.3062], ["H", "2a", 0.2962, 0.3557, 0.2248], ["H", "2a", 0.3059, 0.5393, 0.5906], ["H", "2a", 0.3482, 0.7357, 0.4232], ["H", "2a", 0.3734, 0.1417, 0.0469], ["H", "2a", 0.4145, 0.5105, 0.4768], ["H", "2a", 0.424, 0.1487, 0.9141], ["O", "2a", 0.3162, 0.5753, 0.2375], ["O", "2a", 0.3244, 0.7125, 0.7679], ["N", "2a", 0.0085, 0.9225, 0.7292], ["N", "2a", 0.4072, 0.7738, 0.9717], ["S", "2a", 0.0783, 0.5718, 0.2614], ["F", "2a", 0.4289, 0.3361, 0.7634]]}}, "measured": ["Measured at an unlisted temperature: a = 5.883 Å, b = 11.064 Å, c = 11.101 Å and β = 102.61° (Hajra et al., Organic letters, 2016; COD 1542691). The relaxed volume is 4.6% smaller. In the measured cell, the relaxed fractional coordinates put every atom but H within 0.09 Å of its measured place, and every H within 0.24 Å. A measured place of H is often rough, above all where it was found with X-rays, which hardly see H and put it too near the atom that it is bonded to."], "notes_on_the_results": {"notes": ["DFT reaches this structure both by itself and after a learned potential has taken the relaxation's first steps. No distortion of lower symmetry was looked for, except any that an order of spins or orbitals brings, so the crystal may be unstable against one.", "The strongest bonds, judged by their lengths, form separate C₁₄H₁₇O₂N₂SF groups, and the shortest contact between those is H–H at 2.16 Å. Between atoms other than H it is O–F at 3.12 Å.", "The NH₄F in the mixture lies 11 meV per atom below a measured form, which is in space group P6_3mc (COD 2107259).", "No moments survive from a start with parallel spins.", "The band gap is indirect, from Γ to the zone-boundary point k = (0.5, 0, 0). The least direct gap lies at Γ. Here k is in the reciprocal axes of the conventional cell."]}, "run_times": {"relaxation_and_ground_state": ["The learned potential PET-MAD, first guess at the structure, which DFT may not use (74 atoms): 58 s on 4 vCPUs (AMD EPYC).", "r²SCAN+rVV10 single point, 2 runs (74 atoms, spin-polarised): 14 s (12 k-points) and 32 s (16 k-points) on 16 vCPUs.", "r²SCAN+rVV10 relaxation, 4 runs (74 atoms): from 31 s (12 k-points, 14 steps) to 1.8 min (12 k-points, 16 steps) on 16 vCPUs, summing to 4.3 min.", "r²SCAN+rVV10 single point with band energies, 2 runs (74 atoms, 16 k-points): 15 s (bands at 23 k-points) and 28 s (bands at 50 k-points) on 16 vCPUs (AMD EPYC).", "Together these used 97 vCPU-minutes."]}}